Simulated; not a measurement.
{"formula": "BaSr2Sb2", "space_group": "P-3m1", "property": "spin–orbit splittings at the band edges", "method": {"name": "r²SCAN with spin–orbit coupling", "program": "dft", "known_error": "In our tests on 11 semiconductors with no atom heavier than tellurium, r²SCAN's split-off energies were typically 5% under the measured ones (in Carrier and Wei, arXiv:cond-mat/0403409), while its gaps are usually too narrow, and its spin splittings have had only one test against measurement (Sakano et al., arXiv:1205.3005)."}, "notes": ["The bands, and so the gap, were made self-consistent with spin–orbit coupling, with no atom moved.", "The crystal has an inversion, which with time reversal keeps every level twofold, so no band's spins are split.", "The remaining notes are on the crystal's structure and ground state.", "The gap in r²SCAN+rVV10 is typically 20 to 30% too narrow, by our tests."], "caution": "Some of these results are doubtful; see the notes after them.", "structure": {"cell": {"a": 5.442, "c": 8.195}, "sites": [["Ba", "1a", 0, 0, 0], ["Sr", "2d", "1/3", "2/3", 0.3485], ["Sb", "2d", "1/3", "2/3", 0.765]], "relaxed_in": "r²SCAN+rVV10", "starting_structure": "a calculated one, made by putting other elements into a structure from the Materials Project or the Crystallography Open Database and relaxing it with the learned potential PET-OMat"}, "values": {"r²SCAN_gap_without_the_coupling_eV": 1.44, "r²SCAN_gap_with_the_coupling_eV": 1.38, "valence_top_at": "Γ", "conduction_bottom_at": "M", "valence_spin_splitting_meV": 0, "valence_spin_splitting_coefficient_α_eV_Å": 0, "conduction_spin_splitting_meV": 0, "conduction_spin_splitting_coefficient_α_eV_Å": 0}, "ground_state": {"method": "r²SCAN+rVV10", "program": "dft", "energy_above_hull_meV_per_atom": 7, "magnetic_order": "none"}, "notes_on_the_results": {"notes": ["Without the coupling, the valence edge at Γ has three levels within 514 meV. With it, the second pair of levels there lies 428 meV lower than the first, and the third 810 meV lower. The closest fit to one threefold level has a split-off energy of 474 meV. That doesn't count as a value, since levels so far apart may be unrelated, and fit by chance.", "Without the coupling, the conduction edge isn't a threefold level that lies clear of the other bands, so it gets no split-off energy."]}, "run_times": {"this_property": ["r²SCAN single point, 2 runs (5 atoms): 3 s (75 k-points) and 5 s (240 k-points) on 4 vCPUs (Intel Xeon).", "r²SCAN single point with band energies, 2 runs (5 atoms, 75 k-points): 4 s (bands at 9 k-points) and 16 s (bands at 38 k-points) on 4 vCPUs (Intel Xeon).", "r²SCAN+SOC single point with band energies (5 atoms, 75 k-points, with a search for the band edges): 39 s on 16 vCPUs (AMD EPYC).", "Together these used 12 vCPU-minutes."]}}